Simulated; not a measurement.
{"formula": "Cu2SiSe3", "space_group": "Cc", "property": "Seebeck coefficient against doping and temperature", "of": {"carriers": "holes"}, "method": {"name": "Boltzmann equation at a constant relaxation time, on HSE06's bands with spin–orbit coupling, as our own script fitted them to its levels and r²SCAN's", "program": "The DFT code and BoltzTraP2 26.3.1", "known_error": "In our tests on 16 doped crystals with gaps under 1 eV in r²SCAN, it missed 66 measured coefficients by 20 μV/K in the median, and nine in ten by under 70."}, "notes": ["BoltzTraP2 interpolated the bands from 384 k-points that symmetry leaves distinct, and misses further points near the edges by about 2 meV.", "Each mass is that of one parabolic band with as many holes and the same conductivity or Seebeck coefficient.", "The values without an axis are for grains of all orientations side by side. In so low a symmetry the axes are the conductivity's principal ones, which are found anew at each doping and temperature.", "While one sign of carrier conducts, the coefficient depends on how the relaxation time changes with energy, and not on its length. The second set of values has scattering in proportion to the density of states, which in doped crystals missed measurements by more, nearly always falling short, and sometimes had the wrong sign.", "Doping only moves the Fermi level in the static crystal's bands, which is crude at 10²¹ per cm³. Phonon drag and polarons are left out, and whether the crystal can be so doped or so heated isn't calculated.", "The remaining notes are on the crystal's structure and ground state.", "r²SCAN puts Cu's and Ag's filled d levels too high, so such a compound's gap is typically 0.6 to 1.1 eV too narrow, and can close."], "structure": {"cell": {"a": 6.676, "b": 11.727, "c": 6.681, "beta": 108.48}, "sites": [["Cu", "4a", 0, 0.0867, 0], ["Cu", "4a", 0.0088, 0.2548, 0.5013], ["Si", "4a", 0.0262, 0.4151, 0.0227], ["Se", "4a", 0.3828, 0.4152, 0.1217], ["Se", "4a", 0.3876, 0.0786, 0.143], ["Se", "4a", 0.3875, 0.2418, 0.6251]], "relaxed_in": "r²SCAN", "starting_structure": "a calculated one from the Materials Project"}, "values": {"net_doping_per_cm3": [1e+18, 1e+19, 1e+20, 1e+21], "seebeck_coefficient_microvolt_per_K": {"300 K": [484, 293, 142, 57], "600 K": [624, 428, 245, 103], "900 K": [698, 500, 308, 139]}, "seebeck_coefficient_with_scattering_by_density_of_states_microvolt_per_K": {"300 K": [383, 195, 56, 25], "600 K": [511, 315, 139, 39], "900 K": [583, 393, 204, 64]}, "seebeck_coefficient_by_axis_microvolt_per_K": {"best conducting": {"300 K": [478, 286, 133, 51], "600 K": [610, 413, 230, 90], "900 K": [681, 483, 291, 124]}, "second": {"300 K": [500, 309, 151, 77], "600 K": [634, 438, 252, 133], "900 K": [709, 557, 360, 171]}, "third": {"300 K": [519, 333, 203, 59], "600 K": [697, 500, 311, 111], "900 K": [754, 512, 319, 153]}}, "conductivity_over_relaxation_time_1e18_per_ohm_m_s": {"300 K": [0.055, 0.54, 4.5, 32], "600 K": [0.041, 0.4, 3.8, 29], "900 K": [0.033, 0.33, 3.2, 26]}, "conductivity_over_relaxation_time_by_axis_1e18_per_ohm_m_s": {"best conducting": {"300 K": [0.13, 1.3, 10, 61], "600 K": [0.088, 0.87, 8.0, 54], "900 K": [0.066, 0.66, 6.3, 47]}, "second": {"300 K": [0.024, 0.23, 2.1, 20], "600 K": [0.019, 0.19, 1.8, 18], "900 K": [0.016, 0.16, 1.7, 17]}, "third": {"300 K": [0.012, 0.12, 1.2, 15], "600 K": [0.015, 0.15, 1.6, 15], "900 K": [0.016, 0.16, 1.6, 14]}}, "undoped_seebeck_coefficient_microvolt_per_K": {"900 K": -386}, "undoped_seebeck_coefficient_with_scattering_by_density_of_states_microvolt_per_K": {"900 K": -744}, "undoped_seebeck_coefficient_by_axis_microvolt_per_K": {"best conducting": {"900 K": -255}, "second": {"900 K": -545}, "third": {"900 K": -504}}, "undoped_conductivity_over_relaxation_time_1e18_per_ohm_m_s": {"900 K": 0.0011}, "undoped_conductivity_over_relaxation_time_by_axis_1e18_per_ohm_m_s": {"best conducting": {"900 K": 0.0017}, "second": {"900 K": 0.00086}, "third": {"900 K": 0.00078}}, "undoped_carriers_of_each_sign_per_cm3": {"900 K": 8400000000000000.0}, "fermi_level_below_the_valence_band_top_eV": {"300 K": [-0.07, -0.01, 0.07, 0.22], "600 K": [-0.23, -0.11, 0.02, 0.21], "900 K": [-0.42, -0.24, -0.05, 0.17]}, "conductivity_mass_in_electron_masses": {"300 K": [0.51, 0.52, 0.62, 0.88], "600 K": [0.69, 0.7, 0.74, 0.96], "900 K": [0.86, 0.86, 0.89, 1.1]}, "seebeck_mass_in_electron_masses": {"300 K": [0.93, 0.96, 1.2, 1.9], "600 K": [1.4, 1.4, 1.5, 1.9], "900 K": [1.6, 1.6, 1.7, 1.8]}, "highest_power_factor_over_relaxation_time_1e10_W_per_m_K2_s": {"300 K": 12, "600 K": 33, "900 K": 51}, "doping_at_that_power_factor_per_cm3": {"300 K": 5e+20, "600 K": 6e+20, "900 K": 8e+20}, "seebeck_coefficient_at_that_power_factor_microvolt_per_K": {"300 K": 80, "600 K": 133, "900 K": 157}, "with_a_coefficient_of_at_least_100_microvolt_per_K": {"highest_power_factor_over_relaxation_time_1e10_W_per_m_K2_s": {"300 K": 11}, "doping_at_that_power_factor_per_cm3": {"300 K": 3e+20}, "seebeck_coefficient_at_that_power_factor_microvolt_per_K": {"300 K": 101}}, "gap_of_these_bands_eV": 1.37}, "ground_state": {"method": "r²SCAN", "program": "dft", "energy_above_hull_meV_per_atom": 19, "magnetic_order": "none"}, "notes_on_the_results": {"notes": ["The bands are r²SCAN's, corrected by a fit to HSE06's own levels at 40 k-points. Near the edges the fit misses a point that is left out of it by about 6 meV, on average.", "The bands have a gap of 1.37 eV, against a gap of 0.66 eV in r²SCAN with spin–orbit coupling.", "Within 0.3 eV of their top, the valence bands have maxima at Γ (one valley), at Γ (one valley, 0.14 eV lower) and at Γ (one valley, 0.30 eV lower).", "The undoped values hang on the gap, and the coefficient above all on the assumption that electrons and holes have the same relaxation time. At 900 K they hold only for a perfect crystal, since a real one's defects can outnumber so few carriers. At 300 and 600 K the gap is too wide for the sums to give them.", "The highest power factor is sought among the dopings of 10¹⁷ to 10²¹ per cm³ that give the coefficient the carriers' own sign, and leave the Fermi level within 0.5 eV of the gap. At 300 K its coefficient is under 100 μV/K in size, so the carriers' own conduction of heat would leave a poor thermoelectric."]}, "run_times": {"this_property": ["r²SCAN+SOC single point with band energies, 10 runs (12 atoms, 80 k-points): from 25 s (bands at 4 k-points) to 95 s (bands at 81 k-points) on 16 vCPUs (AMD EPYC), summing to 8.0 min.", "Gaussian-process model of a hybrid's correction to the bands, 3 runs: 3 to 4 s each on 4 vCPUs (AMD EPYC), summing to 10 s.", "HSE06+SOC single point with band energies, 5 runs (12 atoms, 3×3×3 k-mesh, bands at 6 k-points, light settings): 2.0 to 2.4 min each on 32 vCPUs (AMD EPYC), summing to 11 min.", "BoltzTraP2, band interpolation and Boltzmann transport (12 atoms, 14 bands, 384 irreducible k-points): 43 s on 4 vCPUs (AMD EPYC).", "BoltzTraP2, band interpolation and search for valleys (12 atoms, 14 bands, 384 irreducible k-points): 32 s on 4 vCPUs (AMD EPYC).", "Together these used 8.2 vCPU-hours."]}}